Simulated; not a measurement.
{"formula": "Ba3Zn2In3", "space_group": "C2/m", "property": "plasma frequency and Fermi velocity", "method": {"name": "r²SCAN", "program": "The DFT code and BoltzTraP2 26.3.1", "known_error": "In our tests on 28 metals, its plasma frequencies missed the measured ones by 13% in the median and were mostly too high, most of all in the magnets Fe and FeSn, at 1.7 and 2.6 times the measured."}, "notes": ["BoltzTraP2 interpolated the bands from 4606 irreducible k-points. The sums over the Fermi surface are at 300 K, without spin–orbit coupling. The plasma frequency is Drude's, unscreened. All electrons are taken to have one mean free path λ, which isn't calculated. Correlations that make electrons heavier are left out."], "structure": {"cell": {"a": 19.746, "b": 4.459, "c": 6.115, "beta": 97.64}, "sites": [["Ba", "2a", 0, 0, 0], ["Ba", "4i", 0.1506, 0, 0.555], ["Zn", "4i", 0.2297, 0, 0.0842], ["In", "2d", 0, 0.5, 0.5], ["In", "4i", 0.3546, 0, 0.9321]], "relaxed_in": "r²SCAN", "starting_structure": "a calculated one from the Alexandria database"}, "values": {"plasma_frequency_eV": 3.04, "rms_fermi_velocity_1e5_m_per_s": 4.71, "resistivity_times_mean_free_path_1e-16_ohm_m2": 27.1, "lowest_plasma_frequency_eV": 2.03, "highest_plasma_frequency_eV": 3.94, "resistivity_times_mean_free_path_along_best_axis_1e-16_ohm_m2": 18.0, "resistivity_times_mean_free_path_along_worst_axis_1e-16_ohm_m2": 51.0}, "ground_state": {"method": "r²SCAN", "program": "dft", "energy_above_hull_meV_per_atom": 67, "magnetic_order": "none"}, "notes_on_the_results": {"notes": ["The plasma frequency is 3.94 eV along b, 2.86 at 8° from a and 2.03 at 8° from the normal to the ab plane, with a root mean square of 3.04. On their own k-mesh, these sums have 0.53 states per eV and atom at the Fermi level.", "The resistivity times λ is 18.0 × 10⁻¹⁶ Ω m² along b, 28.3 at 3° from a and 51.0 at 3° from the normal to the ab plane, with a harmonic mean of 27.1.", "The remaining notes are on the crystal's structure and ground state.", "Another structure of this formula, one from Alexandria in space group Cmcm, lies 25 meV per atom below the crystal."]}, "run_times": {"this_property": ["r²SCAN single point with band energies, 10 runs (8 atoms, 200 k-points): from 11 s (bands at 320 k-points) to 1.8 min (bands at 2,303 k-points) on 16 vCPUs, summing to 6.2 min.", "BoltzTraP2, band interpolation and Boltzmann transport, 4 runs (8 atoms): from 4 s (6 bands, 86 irreducible k-points) to 17 s (7 bands, 1,690 irreducible k-points) on 4 vCPUs (AMD EPYC), summing to 30 s.", "BoltzTraP2, band interpolation and Boltzmann transport (8 atoms, 7 bands, 4,606 irreducible k-points): 63 s on 32 vCPUs (AMD EPYC).", "Together these used 2.2 vCPU-hours."]}}